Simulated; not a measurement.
{"formula": "MgZrAu2Ga2", "space_group": "P-6m2", "property": "electric field gradients and quadrupole couplings", "method": {"name": "r²SCAN", "program": "dft", "known_error": "These runs use's own PAW data, which differ from the ground state's."}, "notes": ["The gradients are for atoms at rest. Vzz is the tensor's principal value of largest size. A coupling is the size of eQVzz/h, for the isotope's tabulated quadrupole moment Q (Stone, IAEA, INDC(NDS)-0833, 2021).", "Spin–orbit coupling is left out, which can move the gradients at and beside Au. In our tests it moved some heavy elements' by next to nothing, and Bi's in Bi₂Se₃ by over half."], "caution": "Some of these results are doubtful; see the notes after them.", "structure": {"cell": {"a": 4.403, "c": 6.486}, "sites": [["Mg", "1a", 0, 0, 0], ["Zr", "1b", 0, 0, 0.5], ["Au", "2h", "1/3", "2/3", 0.2404], ["Ga", "2i", "2/3", "1/3", 0.2861]], "relaxed_in": "r²SCAN", "starting_structure": "a calculated one, made by putting other elements into a structure from the Materials Project or the Crystallography Open Database and relaxing it with the learned potential PET-OMat"}, "values": {"sites": {"Mg": {"Vzz_1e21_V_per_m2": -1.02, "asymmetry": 0.0, "isotope": "25Mg", "quadrupole_coupling_size_MHz": 4.93, "highest_NQR_line_MHz": 1.48}, "Zr": {"Vzz_1e21_V_per_m2": 1.27, "asymmetry": 0.0, "isotope": "91Zr", "quadrupole_coupling_size_MHz": 5.42, "highest_NQR_line_MHz": 1.63}, "Au": {"Vzz_1e21_V_per_m2": 30.0, "asymmetry": 0.0, "Vzz_axis": "along c", "isotope": "197Au", "quadrupole_coupling_size_MHz": 397, "highest_NQR_line_MHz": 198}, "Ga": {"Vzz_1e21_V_per_m2": 9.34, "asymmetry": 0.0, "isotope": "69Ga", "quadrupole_coupling_size_MHz": 38.6, "highest_NQR_line_MHz": 19.3}}}, "ground_state": {"method": "r²SCAN", "program": "dft", "energy_above_hull_meV_per_atom": 8, "magnetic_order": "none"}, "notes_on_the_results": {"notes": ["By Löwdin's projections in the DFT code, Au's d orbitals hold 9.62 electrons, and dxy + dx²−y² − (dxz + dyz)/2 − dz² is −0.09, with z along the axis of Vzz. These counts move charge from anions to cations, so they compare only between sites with like neighbours, and to about 0.03 electron. A positive imbalance makes Vzz more positive, but uneven p orbitals, which aren't counted, often outweigh it.", "The gradient at Au is less sure than the known error says. Those of linear gold(I) were 11 to 38% too small, and those of square-planar gold(III) up to 1.9 mm/s off, most of all where the measured one is near zero.", "At Mg, Zr and Ga, a coarser mesh of k-points may change the gradient by up to a quarter, or by 0.04 × 10²¹ V/m² where it is small."]}, "run_times": {"this_property": ["r²SCAN single point with electric field gradients (6 atoms, 4,693 k-points): 34 s on 4 vCPUs (Intel Xeon).", "r²SCAN single point with electric field gradients on a coarser k-mesh as a check (6 atoms, 2,250 k-points): 41 s on 4 vCPUs (Intel Xeon).", "r²SCAN single point (6 atoms, 968 k-points): 22 s on 4 vCPUs (AMD EPYC).", "Together these used 6.5 vCPU-minutes."]}}